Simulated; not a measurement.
{"title": "First ligand exchange, on hydroxylated bixbyite In₂O₃(111), with 3.4 bridging OH per nm²: GaEt₃ binds at O–H and loses Et as C₂H₆", "sort": "first ligand exchange", "process": "Steps of this sort occur in a precursor's half-cycle of atomic layer deposition. These molecules and this surface are one of many combinations that were calculated for comparison, and need not be a working process.", "equation": "O–H* + GaEt₃ → O–GaEt₂* + C₂H₆", "notation": "A star marks what is bound to the surface. Et is ethyl.", "surface": "hydroxylated bixbyite In₂O₃(111), with 3.4 bridging OH per nm²", "molecules": ["GaEt₃, triethylgallium (TEGa)", "C₂H₆, ethane"], "series": [{"series": "on several surfaces: GaEt₃ binds at X–H and loses Et as C₂H₆", "what_changes": "the surface", "here": "hydroxylated bixbyite In₂O₃(111), with 3.4 bridging OH per nm²"}, {"series": "on hydroxylated bixbyite In₂O₃(111), with 3.4 bridging OH per nm²: MEt₃ binds at O–H and loses Et as C₂H₆", "what_changes": "the central atom M", "here": "Ga"}, {"series": "on hydroxylated bixbyite In₂O₃(111), with 3.4 bridging OH per nm²: GaL₃ binds at O–H and loses L as HL", "what_changes": "the ligand L", "here": "Et"}, {"series": "on hydroxylated bixbyite In₂O₃(111), with 3.4 bridging OH per nm²: GaEt₃ loses one Et after another, the first as it arrives from the gas", "what_changes": "the number of ligands already lost", "here": 0}], "method": {"slab": "The slab was cut from the bulk crystal, with 3 trilayers, of which the lowest is held. Water was split on it, at places that were sought with the learned potential PET-MAD and ranked in r²SCAN+rVV10. Its back has the same ending, which is held too. The cell has r²SCAN+rVV10's own lattice constants. For this record DFT relaxed all but the 49 held atoms of the slab's 138 (In₄₈H₁₂O₇₈), in a periodic cell of 14.32 by 14.32 Å at 120° (1.78 nm²) that is 27.5 Å high.", "dft": "Plane-wave PAW DFT in our DFT code, with a cutoff of 540 eV (around which the plane waves fade out), the Γ point alone, Gaussian smearing of 0.01 eV and a dipole correction. Each gas is one molecule in a box, at the same cutoff. Structures were converged on r²SCAN+rVV10's own forces, to 0.03 eV/Å unless a doubt says otherwise, by our optimiser, in which a learned potential only chooses the next point. Each energy is then a single point with a search for lower electronic states, magnetic ones included. The values in HSE06-D3(BJ), rev-vdW-DF2 and RPBE are such single points on r²SCAN+rVV10's structures, and not those methods' own minima or saddles. RPBE has no dispersion term, so can put a state that dispersion binds, as it does a large adsorbed molecule, far too high.", "search": "Paths were searched with the potential PET-MAD (PET-MAD-S 1.6, learned from r²SCAN without spin), with D3(BJ) added. From 28 choices of reacting atoms it relaxed 276 poses with the bonds half made, tried to climb from 34 of them to saddles, and drove the bonds from 20 other starts, and found 44 paths, repeats included. The choices were of these sorts: at an OH bonded to two In, with that group's own hydrogen; at an OH bonded to three In, with that group's own hydrogen; at an OH bonded to three In, with the proton of a neighbour, an OH bonded to three In; at an OH bonded to three In, with the proton of a neighbour, an OH bonded to two In; at an OH bonded to two In, with the proton of a neighbour, an OH bonded to three In; at an O atom bonded to three In, with the proton of a neighbour, an OH bonded to two In; at an OH bonded to two In, with that group's own hydrogen, from a start that also touches an O atom bonded to four In; at an OH bonded to three In, with that group's own hydrogen, from a start that also touches an OH bonded to three In; and 2 more. A second learned potential made 192 further searches for saddles and relaxed 200 poses of the adsorbed gas. 6 of the lowest paths were then tried in DFT. The record gives one that runs downhill from the gas if there is one, and otherwise the lowest, preferring those without side reactions. Each saddle has a negative curvature in DFT, and was followed down on both sides. A lower path, or another reaction altogether, may exist. Any barrier between the gas and the path's start wasn't searched for in DFT.", "zero_point_terms": "They are harmonic, from the vibrations of 19 atoms at and around the reacting bonds, with all the others held. Each is for r²SCAN+rVV10's own states, and needn't suit a method whose value is between others. None is given for a value whose free molecule isn't wholly among those atoms.", "warnings": "The optimiser's points go through the program's interface for dynamics, which can warn of a trajectory's energy whenever the search jumps to an unrelated structure. A real change of electronic state at a given structure shows against its single point, and is then listed as a doubt."}, "known_errors": ["This sort of step missed our check against measurements. Against 4 measured apparent activation energies, of silanes with silica's OH and of water with Al–CH₃, with zero-point terms added, r²SCAN+rVV10 was off by 0.27 eV on average (31% of their mean size), and too low in 2. On the same structures the error was 0.26 eV (30%) in HSE06-D3(BJ), 0.28 eV (33%) in rev-vdW-DF2, 0.48 eV (56%) in RPBE. Of 5 differences over 0.3 eV between those cases, r²SCAN+rVV10 had the right sign in 3, and was off by 0.45 eV (55%) on average. One reference was measured in supercritical CO₂, and one is our slope through two measured rates. No barrier of a metal precursor, or on a nitride, was checked. As a rough test of energies, one molecule's ligand exchanges in r²SCAN+rVV10 released this share of a whole cycle's measured heat, which includes the film's condensation: 72% for Al₂O₃.", "In 97 random steps of this kind, searched with one potential, a second search with twice the tries found a path more than 0.1 eV lower, or one with no barrier, in 16, where barriers averaged 0.9 eV. Three slower ones hadn't ended, and neither search can find a mechanism that wasn't among its routes.", "On our structures, mostly of non-metals, VASP's single points repeated 133 of r²SCAN+rVV10's barriers to 0.008 eV on average (1% of their mean size), and 159 reaction energies to 0.012 eV (1%). A finer k-mesh moved such values by under 0.01 eV on average (under 1%), and by 0.17 eV at most.", "Energies are electronic ones, extrapolated to no smearing, with no zero-point, thermal or entropy terms and no spin–orbit coupling. They hold for this slab and coverage, and the slab's size wasn't varied for this case."], "reacting_bonds": {"site_and_mechanism": "at an OH bonded to three In, with that group's own hydrogen", "bonds_to_form": ["H134–C141", "Ga139–O128"], "bonds_to_break": ["O128–H134", "Ga139–C141"]}, "outcome": "One saddle was found on the path.", "values": [{"quantity": "barrier", "definition": "The energy of the saddle less that of the adsorbed complex. The path itself starts 0.38 eV above the latter, and no barrier between those two was calculated.", "eV": {"r²SCAN+rVV10": 0.95, "HSE06-D3(BJ)": 0.96, "rev-vdW-DF2": 0.8, "RPBE": 0.67}, "agreement": "The slab's 3 methods with dispersion span 0.16 eV, or 17% of r²SCAN+rVV10's value.", "zero_point_term_to_add_eV": {"r²SCAN+rVV10": -0.08}}, {"quantity": "saddle's energy from the gas", "definition": "The energy of the saddle less that of the reactants apart. It's negative where the saddle lies below the gas's level.", "eV": {"r²SCAN+rVV10": -0.69, "HSE06-D3(BJ)": -0.73, "rev-vdW-DF2": -0.46, "RPBE": 0.84}, "agreement": "The slab's 3 methods with dispersion agree on the sign, and span 0.27 eV, or 39% of r²SCAN+rVV10's value. RPBE, without dispersion, has the opposite sign to r²SCAN+rVV10."}, {"quantity": "reverse barrier", "definition": "The energy of the saddle less that of the path's end.", "eV": {"r²SCAN+rVV10": 1.8, "HSE06-D3(BJ)": 1.85, "rev-vdW-DF2": 1.69, "RPBE": 1.73}, "agreement": "The slab's 3 methods with dispersion span 0.16 eV, or 9% of r²SCAN+rVV10's value.", "zero_point_term_to_add_eV": {"r²SCAN+rVV10": -0.12}}, {"quantity": "largest rise", "definition": "Each method's own largest rise from one state to a later one, between the reactants and the products, among the states that it calculated. In r²SCAN+rVV10 it's from the adsorbed complex to the saddle.", "eV": {"r²SCAN+rVV10": 0.95, "HSE06-D3(BJ)": 0.96, "rev-vdW-DF2": 0.8, "RPBE": 0.84}, "agreement": "The slab's 3 methods with dispersion span 0.16 eV, or 17% of r²SCAN+rVV10's value.", "zero_point_term_to_add_eV": {"r²SCAN+rVV10": -0.08}}, {"quantity": "adsorption energy", "definition": "The energy of the adsorbed complex less that of the reactants apart. It's negative where the gas binds, before it reacts. Only places near the reacting sites were searched.", "eV": {"r²SCAN+rVV10": -1.63, "HSE06-D3(BJ)": -1.69, "rev-vdW-DF2": -1.26, "RPBE": 0.17}, "agreement": "The slab's 3 methods with dispersion agree on the sign, and span 0.43 eV, or 26% of r²SCAN+rVV10's value. RPBE, without dispersion, has the opposite sign to r²SCAN+rVV10."}, {"quantity": "reaction energy", "definition": "The energy of the products apart less that of the reactants apart. It's negative where the step releases energy. The surface after was relaxed from this path's end, and may not be in its lowest form.", "eV": {"r²SCAN+rVV10": -2.17, "HSE06-D3(BJ)": -2.24, "rev-vdW-DF2": -1.88, "RPBE": -1.05}, "agreement": "The slab's 3 methods with dispersion agree on the sign, and span 0.36 eV, or 17% of r²SCAN+rVV10's value. RPBE, without dispersion, has the same sign as r²SCAN+rVV10."}, {"quantity": "reaction energy to the lowest product found", "definition": "The same equation's energy, to the lowest product of a separate search over sites and conformers, which a learned potential proposed and DFT relaxed. No path to that product was calculated. This case's series take this value. Its route or site, before it relaxed: at an OH bonded to three In, with the proton of a neighbour, an OH bonded to three In. In it O128 is bonded to Ga139, In108, In105 and In115; O129 is bonded to H134, In108, In116 and In106; H134 is bonded to O129; Ga139 is bonded to O128, O130, C155 and C148.", "eV": {"r²SCAN+rVV10": -2.28, "HSE06-D3(BJ)": -2.36, "rev-vdW-DF2": -2.01, "RPBE": -1.19}, "agreement": "The slab's 3 methods with dispersion agree on the sign, and span 0.35 eV, or 15% of r²SCAN+rVV10's value. RPBE, without dispersion, has the same sign as r²SCAN+rVV10."}, {"quantity": "reaction energy before anything leaves", "definition": "The energy of the path's end less that of the reactants apart.", "eV": {"r²SCAN+rVV10": -2.49, "HSE06-D3(BJ)": -2.58, "rev-vdW-DF2": -2.15, "RPBE": -0.88}, "agreement": "The slab's 3 methods with dispersion agree on the sign, and span 0.43 eV, or 17% of r²SCAN+rVV10's value. RPBE, without dispersion, has the same sign as r²SCAN+rVV10."}, {"quantity": "desorption energy of what leaves", "definition": "The energy of the products apart less that of the path's end. It includes the surface's relaxation afterwards, and no barrier to it was searched for.", "eV": {"r²SCAN+rVV10": 0.32, "HSE06-D3(BJ)": 0.34, "rev-vdW-DF2": 0.27, "RPBE": -0.16}, "agreement": "The slab's 3 methods with dispersion agree on the sign, and span 0.07 eV, or 22% of r²SCAN+rVV10's value. RPBE, without dispersion, has the opposite sign to r²SCAN+rVV10.", "zero_point_term_to_add_eV": {"r²SCAN+rVV10": -0.03}}], "rate_constants": {"about": "log₁₀ of rates in s⁻¹ over one saddle at one site, by harmonic transition-state theory. Each takes its method's energies, and r²SCAN+rVV10's quantum vibrations of the atoms that the zero-point terms cover, with those under 50 cm⁻¹ raised to that. The spread is that of the methods with dispersion. It isn't the whole error, since tunnelling, other paths, anharmonic motion and the other atoms' entropy are left out. None is given where a barrier is too low for the theory, or from a molecule that the method binds by under 3kT. They haven't been checked against measurements, and aren't rates of growth or etching.", "tables": [{"of": "From the adsorbed complex over the saddle. The molecule can desorb instead, so this doesn't rank gases by how readily they react.", "rates": [{"celsius": 100, "log10_per_second": {"r²SCAN+rVV10": 0.8, "HSE06-D3(BJ)": 0.7, "rev-vdW-DF2": 2.8, "RPBE": null}, "spread_in_decades": 2.1}, {"celsius": 200, "log10_per_second": {"r²SCAN+rVV10": 3.3, "HSE06-D3(BJ)": 3.2, "rev-vdW-DF2": 4.8, "RPBE": null}, "spread_in_decades": 1.6}, {"celsius": 300, "log10_per_second": {"r²SCAN+rVV10": 4.9, "HSE06-D3(BJ)": 4.8, "rev-vdW-DF2": 6.2, "RPBE": null}, "spread_in_decades": 1.4}, {"celsius": 400, "log10_per_second": {"r²SCAN+rVV10": 6.0, "HSE06-D3(BJ)": 5.9, "rev-vdW-DF2": 7.1, "RPBE": null}, "spread_in_decades": 1.2}]}, {"of": "Backwards from the path's end over the saddle. The molecule can desorb instead, so this doesn't rank gases by how readily they react.", "rates": [{"celsius": 100, "log10_per_second": {"r²SCAN+rVV10": -11.1, "HSE06-D3(BJ)": -11.8, "rev-vdW-DF2": -9.6, "RPBE": null}, "spread_in_decades": 2.2}, {"celsius": 200, "log10_per_second": {"r²SCAN+rVV10": -6.3, "HSE06-D3(BJ)": -6.9, "rev-vdW-DF2": -5.2, "RPBE": null}, "spread_in_decades": 1.7}, {"celsius": 300, "log10_per_second": {"r²SCAN+rVV10": -3.2, "HSE06-D3(BJ)": -3.7, "rev-vdW-DF2": -2.3, "RPBE": null}, "spread_in_decades": 1.4}, {"celsius": 400, "log10_per_second": {"r²SCAN+rVV10": -1.0, "HSE06-D3(BJ)": -1.4, "rev-vdW-DF2": -0.2, "RPBE": null}, "spread_in_decades": 1.2}]}]}, "notes": ["DFT's first path began with a bond already parted or formed, and the way there raised its top to -0.42 eV from the reactants apart in r²SCAN+rVV10. It then tried the proposed paths that start whole and whose saddles lay below that. This record gives the second path. The first's last energy is -1.63 eV."], "states": {"about": "All of these are r²SCAN+rVV10's, unless a key names another method. An atom's number is its place in the cell, and a bonded neighbour is any atom within about 1.3 times the sum of the covalent radii, which at a saddle can be a mere contact. Energies count from the surface before the step, with any arriving gas far away. An imaginary wavenumber is from DFT's curvature along a direction that the optimiser's model gave, so its size is a lower limit. Stiff vibrations are the harmonic ones above 1300 cm⁻¹, of the atoms around the reacting bonds alone. A slab's gap and edges are those of the whole thin slab at its k-points, surface states and underside included, so they aren't the material's own. Where a molecule has no bound empty level, its LUMO is a state of its box. The dipole is the whole cell's, and is positive where its positive end is on top.", "in_order": [{"state": "the surface before the step", "is": "a minimum", "lengths_Å": {"O128–H134": 0.96}, "stiff_vibrations_per_cm": [3812], "bonded_neighbours_Å": {"O128": "H134 0.96, In108 2.28, In115 2.31, In105 2.43", "H134": "O128 0.96"}, "bader_charges_e": {"O128": -1.26, "H134": 0.57}, "gap_eV": {"r²SCAN+rVV10": 1.77, "HSE06-D3(BJ)": 2.74}, "band_edges_from_the_vacuum_eV": {"r²SCAN+rVV10": {"highest_filled": -5.77, "lowest_empty": -4.0}, "HSE06-D3(BJ)": {"highest_filled": -6.43, "lowest_empty": -3.69}}, "dipole_e_Å": 0.02}, {"state": "the arriving gas", "is": "a molecule of GaC₆H₁₅", "lengths_Å": {"Ga139–C141": 1.97}, "bonded_neighbours_Å": {"Ga139": "C155 1.97, C141 1.97, C148 1.97", "C141": "H145 1.10, H146 1.10, C140 1.53, Ga139 1.97"}, "bader_charges_e": {"Ga139": 1.26, "C141": -0.36}, "homo_lumo_gap_eV": {"r²SCAN+rVV10": 4.79, "HSE06-D3(BJ)": 5.53}}, {"state": "the adsorbed complex", "is": "a minimum off the path, the lowest that was found with the gas whole, which may lie at another site", "energy_eV": -1.63, "lengths_Å": {"Ga139–C141": 1.99, "Ga139–O126": 2.04, "Ga139–In113": 3.41}, "bonded_neighbours_Å": {"In113": "O88 2.11, O121 2.12, O122 2.13, O126 2.21, O94 2.29", "O126": "Ga139 2.04, In106 2.19, In113 2.21, In117 2.26", "Ga139": "C141 1.99, C148 2.01, C155 2.02, O126 2.04", "C141": "H145 1.09, H146 1.10, C140 1.53, Ga139 1.99"}, "bader_charges_e": {"In113": 1.91, "O126": -1.29, "Ga139": 1.38, "C141": -0.33, "sum over the atoms from the gas": -0.1}, "gap_eV": {"r²SCAN+rVV10": 0.86, "HSE06-D3(BJ)": 1.66}, "dipole_e_Å": -0.49, "other_bonds_since_the_reactants": "O126–Ga139 formed"}, {"state": "the path's start", "is": "a minimum", "energy_eV": -1.25, "lengths_Å": {"H134–C141": 2.14, "Ga139–O128": 3.47, "O128–H134": 0.97, "Ga139–C141": 2.03}, "other_bonds_since_the_reactants": "O130–Ga139 formed, and In109–O130 parted"}, {"state": "the saddle", "is": "a saddle", "energy_eV": -0.69, "lengths_Å": {"H134–C141": 1.37, "Ga139–O128": 3.15, "O128–H134": 1.29, "Ga139–C141": 2.29}, "angles_deg": {"O128–H134–C141": 158, "Ga139–C141–H134": 69, "H134–O128–Ga139": 34, "C141–Ga139–O128": 54}, "imaginary_wavenumber_per_cm": 1143, "bonded_neighbours_Å": {"O128": "In108 2.16, In115 2.24, In105 2.25", "H134": "C141 1.37", "Ga139": "O130 1.94, C148 1.97, C155 1.98, C141 2.29", "C141": "H146 1.10, H145 1.10, H134 1.37, C140 1.53, Ga139 2.29"}, "bader_charges_e": {"O128": -1.26, "H134": 0.42, "Ga139": 1.43, "C141": -0.38}, "gap_eV": {"r²SCAN+rVV10": 1.53, "HSE06-D3(BJ)": 2.37}, "dipole_e_Å": -0.23, "other_bonds_since_the_reactants": "O130–Ga139 formed, and In109–O130 parted"}, {"state": "the path's end", "is": "a minimum", "energy_eV": -2.49, "lengths_Å": {"H134–C141": 1.09, "Ga139–O128": 1.93, "O128–H134": 3.19, "Ga139–C141": 3.86}, "bonded_neighbours_Å": {"O128": "Ga139 1.93, In108 2.18, In105 2.27, In115 2.34", "H134": "C141 1.09", "Ga139": "O128 1.93, O130 1.97, C148 1.98, C155 1.98", "C141": "H146 1.09, H134 1.09, H145 1.10, C140 1.52"}, "bader_charges_e": {"O128": -1.32, "H134": 0.0, "Ga139": 1.52, "C141": 0.04}, "gap_eV": {"r²SCAN+rVV10": 1.33, "HSE06-D3(BJ)": 2.15}, "dipole_e_Å": -0.31, "other_bonds_since_the_reactants": "O130–Ga139 formed, and In109–O130 parted"}, {"state": "the surface after the step", "is": "a minimum", "lengths_Å": {"Ga139–O128": 1.94}, "stiff_vibrations_per_cm": [1446, 1451, 3000, 3021, 3040, 3079], "bonded_neighbours_Å": {"O128": "Ga139 1.94, In108 2.17, In105 2.26, In115 2.35", "Ga139": "O128 1.94, O130 1.96, C148 1.98, C155 1.98"}, "bader_charges_e": {"O128": -1.32, "Ga139": 1.53}, "gap_eV": {"r²SCAN+rVV10": 1.35, "HSE06-D3(BJ)": 2.18}, "band_edges_from_the_vacuum_eV": {"r²SCAN+rVV10": {"highest_filled": -5.64, "lowest_empty": -4.3}, "HSE06-D3(BJ)": {"highest_filled": -6.19, "lowest_empty": -4.02}}, "dipole_e_Å": -0.3, "other_bonds_since_the_reactants": "O130–Ga139 formed, and In109–O130 parted"}, {"state": "the leaving gas", "is": "a molecule of C₂H₆", "lengths_Å": {"H134–C141": 1.09}, "bonded_neighbours_Å": {"H134": "C141 1.09", "C141": "H146 1.09, H145 1.09, H134 1.09, C140 1.52"}, "bader_charges_e": {"H134": -0.02, "C141": 0.06}, "homo_lumo_gap_eV": {"r²SCAN+rVV10": 8.37, "HSE06-D3(BJ)": 8.77}}]}, "structures": {"about": "Positions in Å of the reacting groups and the atoms that hold them, with the vacuum along +z. The slab is periodic in its plane, so two bonded atoms may be printed a cell apart. The minima and saddles are r²SCAN+rVV10's.", "the path's start": "In105 5.38 9.42 14.11; In108 7.18 12.39 14.20; In115 3.78 12.60 14.44; O128 5.55 11.39 15.30; O130 2.88 12.20 16.34; H134 5.51 11.38 16.27; Ga139 3.47 11.32 18.08; C140 6.43 10.65 18.39; C141 5.42 11.81 18.37; H142 7.45 10.97 18.65; H143 6.14 9.91 19.15; H144 6.49 10.09 17.45; H145 5.76 12.61 17.69; H146 5.42 12.29 19.35; C147 1.73 9.22 17.01; C148 3.10 9.41 17.66; H149 1.57 9.94 16.20; H150 1.57 8.20 16.62; H151 0.91 9.42 17.70; H152 3.15 8.83 18.59; H153 3.87 8.99 17.01; C154 2.43 13.84 19.22; C155 2.25 12.33 19.29; H156 3.47 14.14 19.40; H157 2.17 14.25 18.23; H158 1.81 14.38 19.94; H159 1.21 12.06 19.08; H160 2.44 11.99 20.31", "the saddle": "In105 5.38 9.48 14.15; In108 7.14 12.36 14.24; In115 3.83 12.58 14.42; O128 5.52 11.40 15.30; O130 2.97 12.34 16.40; H134 5.53 11.48 16.58; Ga139 3.77 11.45 17.92; C140 6.76 10.15 17.97; C141 6.06 11.51 17.85; H142 7.69 10.21 18.54; H143 6.12 9.43 18.48; H144 6.98 9.72 16.99; H145 6.77 12.29 17.52; H146 5.79 11.86 18.85; C147 1.89 9.37 17.17; C148 3.32 9.55 17.69; H149 1.68 10.02 16.31; H150 1.69 8.33 16.88; H151 1.14 9.64 17.92; H152 3.44 9.02 18.64; H153 4.02 9.09 16.99; C154 3.99 14.13 19.10; C155 3.40 12.74 19.37; H156 5.08 14.10 19.03; H157 3.62 14.58 18.17; H158 3.75 14.84 19.90; H159 2.31 12.81 19.48; H160 3.77 12.35 20.32", "the path's end": "In105 5.38 9.48 14.15; In108 7.14 12.37 14.27; In115 3.81 12.61 14.40; O128 5.55 11.38 15.38; O130 3.17 12.22 16.44; H134 7.31 9.47 17.23; Ga139 4.74 11.26 17.13; C140 7.65 7.55 18.16; C141 7.76 9.07 18.14; H142 8.05 7.13 19.09; H143 6.61 7.24 18.08; H144 8.19 7.10 17.33; H145 8.81 9.40 18.19; H146 7.25 9.52 18.99; C147 2.58 9.28 17.38; C148 4.10 9.43 17.51; H149 2.21 9.72 16.45; H150 2.26 8.24 17.41; H151 2.05 9.82 18.17; H152 4.40 9.19 18.54; H153 4.60 8.70 16.87; C154 6.21 13.66 18.36; C155 5.48 12.35 18.62; H156 7.18 13.48 17.89; H157 5.62 14.33 17.71; H158 6.41 14.22 19.28; H159 4.59 12.54 19.24; H160 6.11 11.69 19.22"}, "run_times": ["search for the step's paths with the learned potential PET-MAD and D3(BJ) (160 atoms): 8,574 s on 16 vCPUs (AMD EPYC).", "first guesses at the step's saddles with the learned potential PET-MAD and D3(BJ) (160 atoms): 783 s on 16 vCPUs (AMD EPYC).", "searches for saddles and their ends with a learned potential, and not DFT, 3 runs (160 atoms): 36 to 253 s each on one shared H100.", "turning groups about their bonds, with no energies: 3 s on 4 vCPUs (AMD EPYC).", "relaxations with a learned potential, and not DFT, 2 runs (152 to 160 atoms): 42 to 62 s each on one shared H100.", "checks of the proposed structures with the learned potential PET-MAD and D3(BJ), 2 runs (160 atoms): 47 to 330 s each on 8 vCPUs (AMD EPYC).", "r²SCAN+rVV10 relaxation in our DFT code, with the learned potential PET-MAD choosing the steps, 11 runs (138 to 160 atoms): 48 to 303 s each on 16 vCPUs (AMD EPYC, Intel Xeon).", "r²SCAN+rVV10 single point in our DFT code, with a search for lower electronic states, 20 runs (138 to 160 atoms): 74 to 384 s each on 16 vCPUs (AMD EPYC, Intel Xeon).", "r²SCAN+rVV10 relaxation of a molecule in our DFT code, with the learned potential PET-MAD choosing the steps, 5 runs (8 to 22 atoms): 34 to 109 s each on 8 vCPUs (AMD EPYC, Intel Xeon).", "r²SCAN+rVV10 single point of a molecule in our DFT code, with a search for lower electronic states, 5 runs (8 to 22 atoms): 28 to 158 s each on 8 vCPUs (AMD EPYC, Intel Xeon).", "r²SCAN+rVV10 search for saddles and their ends in our DFT code, with the learned potential PET-MAD choosing the steps, 4 runs (160 atoms): 1,931 to 3,772 s each on 16 vCPUs (AMD EPYC).", "search for the lowest product with the learned potential PET-MAD and D3(BJ) (160 atoms): 468 s on 16 vCPUs (AMD EPYC).", "rev-vdW-DF2 single point in our DFT code, with a search for lower electronic states, 2 runs (138 to 152 atoms): 68 to 179 s each on 16 vCPUs (AMD EPYC).", "RPBE single point in our DFT code, with a search for lower electronic states, 2 runs (138 to 152 atoms): 53 to 85 s each on 16 vCPUs (AMD EPYC, Intel Xeon 6975P-C).", "HSE06-D3(BJ) single point in our DFT code, with a search for lower electronic states (152 atoms): 26 s on one H100.", "ωB97M-V single point in our DFT code, with a search for lower electronic states (152 atoms): 44 s on one H100.", "rev-vdW-DF2 single point of a molecule in our DFT code, with a search for lower electronic states, 3 runs (8 to 22 atoms): 15 to 25 s each on 8 vCPUs (AMD EPYC).", "RPBE single point of a molecule in our DFT code, with a search for lower electronic states, 3 runs (8 to 22 atoms): 9 to 16 s each on 8 vCPUs (AMD EPYC, Intel Xeon).", "HSE06-D3(BJ) single point of a molecule in our DFT code, with a search for lower electronic states (22 atoms): 9 s on one H200.", "HSE06-D3(BJ) single point of a molecule in our DFT code, with a search for lower electronic states, 2 runs (8 atoms): 19 to 24 s each on 8 vCPUs (AMD EPYC, Intel Xeon).", "HSE06-D3(BJ) single point in our DFT code, with a search for lower electronic states (138 atoms): 20 s on one H200.", "rev-vdW-DF2 single points on 6 structures in our DFT code, with a search for lower electronic states (160 atoms): 798 s on 16 vCPUs (Intel Xeon Platinum 8488C).", "RPBE single points on 6 structures in our DFT code, with a search for lower electronic states (160 atoms): 952 s on 16 vCPUs (Intel Xeon).", "HSE06-D3(BJ) single points on 6 structures in our DFT code, with a search for lower electronic states (160 atoms): 137 s on one H100.", "r²SCAN+rVV10 force constants by finite differences in our DFT code, 12 runs (138 to 160 atoms): 429 to 5,388 s each on 16 vCPUs (AMD EPYC, Intel Xeon, Intel Xeon 6975P-C).", "r²SCAN+rVV10 force constants by finite differences in our DFT code, 4 runs (8 to 22 atoms): 152 to 700 s each on 8 vCPUs (AMD EPYC, Intel Xeon).", "rev-vdW-DF2 single points on 4 structures in our DFT code, with a search for lower electronic states (160 atoms): 939 s on 16 vCPUs (Intel Xeon).", "RPBE single points on 4 structures in our DFT code, with a search for lower electronic states (160 atoms): 500 s on 16 vCPUs (AMD EPYC).", "HSE06-D3(BJ) single points on 4 structures in our DFT code, with a search for lower electronic states (160 atoms): 80 s on one H100."]}